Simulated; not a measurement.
{"formula": "ScCu2Zn2Ga2", "space_group": "C2/m", "property": "electric field gradients and quadrupole couplings", "method": {"name": "r²SCAN", "program": "dft", "known_error": "In our tests on 74 crystals, 83 quadrupole couplings of various elements lay typically 10% from the measured ones, and within 25% four times in five, though small ones can be far off."}, "notes": ["The gradients are for atoms at rest. Vzz is the tensor's principal value of largest size. A coupling is the size of eQVzz/h, for the isotope's tabulated quadrupole moment Q (Stone, IAEA, INDC(NDS)-0833, 2021)."], "caution": "Some of these results are doubtful; see the notes after them.", "structure": {"cell": {"a": 7.716, "b": 4.008, "c": 6.983, "beta": 101.97}, "sites": [["Sc", "2a", 0, 0, 0], ["Cu", "4i", 0.1252, 0, 0.4183], ["Zn", "4i", 0.412, 0, 0.3086], ["Ga", "4i", 0.2868, 0, 0.7797]], "relaxed_in": "r²SCAN", "starting_structure": "a calculated one from the Alexandria database"}, "values": {"sites": {"Sc": {"Vzz_1e21_V_per_m2": -1.94, "asymmetry": 0.85, "isotope": "45Sc", "quadrupole_coupling_size_MHz": 10.3, "highest_NQR_line_MHz": 2.04}, "Cu": {"Vzz_1e21_V_per_m2": -1.28, "asymmetry": 0.68, "Vzz_axis": "towards a neighbouring Cu", "isotope": "63Cu", "quadrupole_coupling_size_MHz": 6.81, "highest_NQR_line_MHz": 3.66}, "Zn": {"Vzz_1e21_V_per_m2": 3.7, "asymmetry": 0.41, "isotope": "67Zn", "quadrupole_coupling_size_MHz": 10.9, "highest_NQR_line_MHz": 3.18}, "Ga": {"Vzz_1e21_V_per_m2": 3.23, "asymmetry": 0.29, "isotope": "69Ga", "quadrupole_coupling_size_MHz": 13.3, "highest_NQR_line_MHz": 6.76}}}, "ground_state": {"method": "r²SCAN", "program": "dft", "energy_above_hull_meV_per_atom": 101, "magnetic_order": "none"}, "notes_on_the_results": {"notes": ["By Löwdin's projections, Cu's d orbitals hold 9.77 electrons, and dxy + dx²−y² − (dxz + dyz)/2 − dz² is 0.00, with z along the axis of Vzz. These counts move charge from anions to cations, so they compare only between sites with like neighbours, and to about 0.03 electron. A positive imbalance makes Vzz more positive, but uneven p orbitals, which aren't counted, often outweigh it.", "At Sc, Zn and Ga, a coarser mesh of k-points may change the gradient by up to a quarter, or by 0.04 × 10²¹ V/m² where it is small.", "Where the asymmetry is near 1, Vzz's sign and axis say little."]}, "run_times": {"this_property": ["r²SCAN single point with electric field gradients, 2 runs (7 atoms): 26 s (1,944 k-points) and 42 s (4,000 k-points) on 16 vCPUs (AMD EPYC).", "r²SCAN single point (7 atoms, 960 k-points): 17 s on 16 vCPUs (AMD EPYC).", "Together these used 23 vCPU-minutes."]}}